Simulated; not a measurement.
{"material": "amorphous Al₅₃Ba₂₂Hf₁₃Sr₁₂ oxide", "family": "amorphous high-κ oxides", "design": {"base": "Al", "second": "Hf", "second_percent": 13, "third": "Ba", "third_percent": 22, "fourth": "Sr", "fourth_percent": 12, "nitrogen": 0}, "nominal_atomic_percent": {"Al": 22.13, "Ba": 9.19, "Hf": 5.43, "O": 58.25, "Sr": 5.01}, "method": "One cell of this glass, which learned potentials quenched from the melt and DFT then relaxed. One cell's values scatter about the glass's. Springs kept the hot anions from pairing. So fast a quench leaves more disorder than a real glass has, and the composition may really crystallise or unmix. VASP then calculated the cells in r²SCAN+rVV10 at one k-point, without spin. A cell counts as relaxed if no force is over 0.15 eV/Å. A learned potential proposes how the ions follow a strain or a field, and directions in which it slides are pinned. That can leave one cell's modulus a fifth too high. The moduli are Voigt's averages, an upper bound. Neighbours are counted within 1.32 times the cation's usual distance to its three nearest anions, and their means are over the cations. The mean bond length averages each kind of bond's median. The formation energy is from the elements' crystals and molecules, whose runs had their own cutoff and k-meshes, with no correction. The electrons' responses are plain r²SCAN's. The spectrum is of independent electrons on a finer mesh, with the empty bands raised by HSE06's shift. Tauc's line is fitted where α is 30,000 to 200,000 per cm, and no gap is given where it ends well below the cells' lowest transitions. The index is at 633 nm, from ε∞ in a finite field, with that spectrum's dispersion.", "check_against_measurements": {"summary": "Against measurements on dense films and bulk glasses of oxides and oxynitrides, this method's mean error, and its root-mean-square error in a change, were: density 1% low and 5% (45 cases); Young's modulus 18% low and 21% (29 cases); index 1% high and 3% (34 cases); dielectric constant κ 3% low and 37% (76 cases); Tauc gap 13% low and 23% (31 cases, and 1 with no value). Over amorphous materials of all sorts, they were 1% high and 2% for 50 bond lengths, and 1% high and 13% for 53 coordination numbers. No formation energy or thermal conductivity was compared.", "properties": {"density": {"bar": "met", "least_change_taken_as_resolved": "12%"}, "Young's modulus": {"bar": "missed, with an error in a change of 21% (23% among films), against a bar of 11% and 64% for predicting no change", "least_change_taken_as_resolved": "26%"}, "refractive index": {"bar": "missed, with an error in a change of 4.1% among films, against a bar of 3.5% and 19% for predicting no change", "least_change_taken_as_resolved": "7%"}, "dielectric constant κ": {"bar": "missed, with an error in a change of 37% (45% among films), against a bar of 15% and 90% for predicting no change", "least_change_taken_as_resolved": "57%"}, "Tauc gap": {"bar": "missed, with an error in a change of 23%, against a bar of 9% and 39% for predicting no change", "least_change_taken_as_resolved": "26%"}, "mean bond length": {"bar": "missed, with an error in a change of 2.7% among films, against a bar of 2% and 22% for predicting no change", "least_change_taken_as_resolved": "4%"}, "mean coordination number": {"bar": "missed, with an error in a change of 13% (15% among films), against a bar of 10% and 69% for predicting no change", "least_change_taken_as_resolved": "17%"}}}, "atoms_in_the_cell": {"Al": 22, "Ba": 9, "Hf": 5, "O": 57, "Sr": 5}, "density_g_per_cm3": 4.749, "youngs_modulus_gpa": 60.438, "mean_coordination": 5.537, "mean_bond_length_angstrom": 2.303, "formation_energy_ev_per_atom": -3.312, "static_dielectric_constant": 12.55, "refractive_index": 1.767, "tauc_gap_ev": 5.431, "bulk_modulus_gpa": 53.794, "shear_modulus_gpa": 23.02, "electronic_dielectric_constant": 3.056, "hse06_gap_between_levels_at_gamma_ev": 5.118, "failures": [], "structure_from_the_learned_potential": {"cubic_cell_side_angstrom": 11.261, "positions_angstrom": {"Al": [[11.252, 11.145, 7.42], [10.67, 3.521, 10.876], [6.87, 2.145, 4.72], [5.32, 8.626, 11.044], [0.513, 8.446, 8.126], [5.565, 10.9, 3.447], [9.029, 7.202, 7.801], [7.135, 9.104, 6.561], [0.89, 3.158, 2.261], [5.435, 10.658, 8.708], [0.877, 5.815, 0.817], [3.288, 1.582, 2.982], [2.233, 7.752, 5.712], [3.031, 4.141, 7.915], [5.876, 3.553, 2.412], [0.578, 10.214, 4.544], [6.306, 6.605, 2.253], [5.153, 7.829, 4.898], [9.767, 8.841, 5.67], [1.46, 1.785, 9.193], [4.835, 2.634, 8.76], [2.867, 6.961, 9.972]], "Ba": [[2.827, 8.743, 2.393], [7.757, 5.211, 5.61], [9.011, 10.259, 9.767], [8.969, 6.475, 10.88], [3.735, 11.173, 6.164], [5.536, 6.424, 8.055], [5.212, 0.825, 0.243], [11.066, 6.13, 4.137], [3.517, 4.818, 4.364]], "Hf": [[9.279, 1.488, 5.943], [2.267, 10.067, 10.136], [8.298, 0.936, 1.756], [1.017, 2.437, 5.627], [0.613, 0.199, 1.29]], "O": [[1.969, 8.231, 9.229], [1.989, 9.477, 5.318], [0.217, 5.073, 10.626], [0.003, 2.714, 9.46], [5.091, 6.763, 3.515], [2.31, 6.702, 0.34], [1.888, 1.773, 1.929], [1.082, 7.224, 6.917], [6.206, 9.823, 10.063], [5.703, 0.912, 4.617], [10.89, 9.485, 6.813], [10.779, 2.691, 1.218], [4.119, 0.11, 2.57], [6.588, 7.559, 5.868], [3.004, 2.699, 9.009], [9.493, 7.152, 6.093], [8.991, 4.02, 10.951], [8.478, 1.625, 3.972], [5.142, 9.428, 4.238], [1.721, 4.595, 1.789], [0.435, 3.398, 3.929], [3.917, 7.365, 6.071], [8.3, 9.761, 5.41], [1.183, 10.805, 3.04], [7.983, 8.564, 8.019], [3.68, 10.716, 8.854], [4.611, 7.248, 10.172], [11.21, 0.462, 5.445], [7.123, 2.561, 1.77], [7.98, 0.903, 11.08], [10.376, 3.059, 6.233], [2.726, 1.935, 4.633], [5.904, 5.056, 1.534], [6.361, 7.943, 1.067], [2.024, 6.876, 4.199], [1.261, 1.191, 7.495], [10.61, 8.976, 4.149], [5.516, 3.348, 10.169], [9.922, 11.02, 1.561], [6.953, 10.861, 2.319], [7.953, 6.471, 2.913], [4.693, 3.855, 7.432], [5.817, 10.021, 7.155], [1.124, 9.745, 0.546], [4.269, 2.915, 2.292], [9.601, 0.557, 7.703], [10.656, 6.281, 1.629], [6.318, 3.707, 4.106], [1.849, 4.0, 6.641], [8.324, 5.666, 8.211], [5.733, 1.149, 8.66], [10.407, 7.515, 8.867], [0.516, 10.203, 8.879], [7.578, 2.444, 6.328], [2.837, 5.499, 8.972], [3.859, 9.567, 0.141], [1.662, 0.754, 10.617]], "Sr": [[8.455, 8.939, 2.875], [3.832, 4.52, 0.238], [0.142, 5.165, 8.16], [7.828, 2.69, 9.334], [8.854, 4.291, 2.102]]}}, "structure_relaxed_by_dft": {"cubic_cell_side_angstrom": 11.25, "positions_angstrom": {"Al": [[11.237, 11.142, 7.409], [10.659, 3.53, 10.866], [6.859, 2.144, 4.715], [5.325, 8.621, 11.028], [0.509, 8.442, 8.123], [5.562, 10.876, 3.445], [9.012, 7.183, 7.809], [7.113, 9.077, 6.557], [0.885, 3.147, 2.258], [5.421, 10.652, 8.696], [0.89, 5.821, 0.827], [3.281, 1.575, 2.967], [2.229, 7.738, 5.716], [3.023, 4.149, 7.904], [5.864, 3.545, 2.394], [0.583, 10.204, 4.549], [6.303, 6.594, 2.241], [5.143, 7.805, 4.895], [9.754, 8.829, 5.676], [1.461, 1.783, 9.182], [4.835, 2.64, 8.727], [2.872, 6.962, 9.963]], "Ba": [[2.828, 8.733, 2.391], [7.769, 5.211, 5.574], [8.992, 10.261, 9.74], [8.973, 6.509, 10.911], [3.73, 11.173, 6.155], [5.558, 6.375, 8.068], [5.231, 0.83, 0.236], [11.053, 6.115, 4.15], [3.509, 4.809, 4.356]], "Hf": [[9.27, 1.505, 5.934], [2.266, 10.06, 10.133], [8.295, 0.924, 1.762], [1.015, 2.439, 5.624], [0.609, 0.184, 1.294]], "O": [[1.967, 8.229, 9.221], [1.988, 9.467, 5.336], [0.223, 5.082, 10.626], [0.008, 2.724, 9.448], [5.086, 6.753, 3.501], [2.324, 6.705, 0.349], [1.877, 1.76, 1.925], [1.074, 7.214, 6.916], [6.198, 9.833, 10.056], [5.703, 0.903, 4.612], [10.869, 9.483, 6.816], [10.756, 2.687, 1.218], [4.12, 0.104, 2.565], [6.579, 7.526, 5.862], [3.003, 2.698, 8.989], [9.489, 7.138, 6.103], [8.985, 4.044, 10.951], [8.474, 1.631, 3.958], [5.136, 9.408, 4.243], [1.72, 4.584, 1.789], [0.415, 3.391, 3.922], [3.91, 7.324, 6.062], [8.28, 9.733, 5.408], [1.19, 10.788, 3.047], [7.957, 8.537, 8.02], [3.668, 10.72, 8.842], [4.616, 7.243, 10.156], [11.194, 0.47, 5.434], [7.11, 2.547, 1.763], [7.975, 0.912, 11.07], [10.368, 3.084, 6.231], [2.715, 1.943, 4.617], [5.9, 5.048, 1.519], [6.377, 7.926, 1.049], [2.017, 6.874, 4.19], [1.262, 1.193, 7.48], [10.605, 8.964, 4.158], [5.522, 3.383, 10.124], [9.909, 10.986, 1.559], [6.95, 10.834, 2.321], [7.945, 6.45, 2.914], [4.68, 3.859, 7.398], [5.795, 9.992, 7.151], [1.12, 9.716, 0.551], [4.256, 2.909, 2.271], [9.586, 0.57, 7.689], [10.661, 6.3, 1.644], [6.307, 3.702, 4.089], [1.838, 4.005, 6.631], [8.319, 5.635, 8.208], [5.733, 1.152, 8.647], [10.39, 7.513, 8.869], [0.516, 10.203, 8.873], [7.566, 2.457, 6.317], [2.836, 5.496, 8.974], [3.859, 9.554, 0.137], [1.645, 0.751, 10.609]], "Sr": [[8.466, 8.91, 2.878], [3.835, 4.526, 0.23], [0.119, 5.157, 8.148], [7.823, 2.723, 9.326], [8.839, 4.264, 2.113]]}}, "run_times": ["melt and quench on the learned potential PET-MAD-S 1.6 (with VASP's single points, to correct its pressure), 6 runs (98 to 101 atoms): 5,209 to 8,674 s each on 4 vCPUs (AMD EPYC).", "r²SCAN+rVV10 relaxation in VASP, 6 runs (98 to 101 atoms): 376 to 1,388 s each on 16 vCPUs (AMD EPYC).", "r²SCAN response to a field in VASP, 4 runs (98 to 101 atoms): 1,447 to 1,989 s each on 16 vCPUs (AMD EPYC, Intel Xeon).", "r²SCAN+rVV10 force constants in VASP, 4 runs (98 to 101 atoms): 819 to 1,500 s each on 16 vCPUs (AMD EPYC, Intel Xeon).", "r²SCAN+rVV10 elastic constants in VASP, 6 runs (98 to 101 atoms): 766 to 2,584 s each on 16 vCPUs (AMD EPYC, Intel Xeon).", "HSE06 levels in VASP, 4 runs (98 to 101 atoms): 216 to 371 s each on 16 vCPUs (AMD EPYC).", "r²SCAN optical spectrum in VASP, 4 runs (98 to 101 atoms): 677 to 1,371 s each on 16 vCPUs (AMD EPYC)."]}